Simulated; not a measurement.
{"series": "The electrode's outermost Ti site at interface 1, in a stack of amorphous Ta₂O₅ between TiN(001) electrodes with 5.2 more O per nm², by what takes it", "what_changes": "what takes it", "about": "These values are gathered from the members' own records, and the series may have further members that aren't given here. A pair of members is compared in the methods that have both. The methods disagree on it if two put it in opposite orders, each by more than any stated margin, and it's otherwise too close to tell if one is within that margin. Signs are counted likewise. A percentage is null where the mean size is within the margin. Agreement between methods doesn't show that they're right.", "quantities": [{"quantity": "the formation energy at the electrode's Fermi level, with atoms from their elements, in eV", "methods_and_checks": ["Plane-wave PAW DFT, with waves that fade out about a cutoff of 510 eV and end at 561, a shifted 2×2×1 k-mesh and 0.2 eV of Gaussian smearing, extrapolated to none. The meta-GGA r²SCAN relaxed all the atoms, and so did the screened hybrid HSE06 for a defect that was put over 3.5 Å into the oxide. The other values, with the meta-GGA LAK's and the GGA PBEsol's, are single points on r²SCAN's structures. Each functional's last run had a search for lower electronic states, and a free spin unless a note says otherwise. A hybrid gives the oxide the widest gap of these, and is the least suited to the metal. Against 10 measured barriers for electrons, in stacks with stoichiometric interfaces, HSE06 was 1.34 eV off on average (42% of their size), mostly too low. That failed our check, as it did no better between like cases than predicting no change. Against 8 measured barriers for electrons, in stacks with oxidised interfaces, HSE06 was 0.80 eV off on average (25% of their size), mostly too low. That failed our check, as it did no better between like cases than predicting no change. A defect's shift of the barrier had the measured sign in 9 of 9 cases in HSE06, as a median over sites, though 7 of those medians were under 0.1 eV. No formation energy or size of a shift was checked. The cell is neutral, so any charge on the defect comes from the electrodes, whose Fermi level sets it. Every value is for this cell's 8.6 × 10¹³ defects per cm², with no correction to a lone defect. Inside the oxide that density favours smaller charges, lowers a positive defect's levels and raises a negative one's. No value has vibrations or temperature. The site lies in the electrode's outer plane at interface 1, where Ti130 had five N and one O."], "members": [{"member": "Al", "HSE06": 1.72, "LAK": 1.71, "r²SCAN": 1.71, "PBEsol": 1.82}, {"member": "a vacancy", "HSE06": 4.19, "LAK": 3.72, "r²SCAN": 4.41, "PBEsol": 5.01}], "agreement": {"margin": 0.05, "all methods": {"on_each_member's_sign": {"agree": 2, "disagree": 0}, "on_each_pair's_order": {"agree": 1, "disagree": 0}}, "LAK against HSE06": {"on_each_member's_sign": {"agree": 2, "disagree": 0}, "on_each_pair's_order": {"agree": 1, "disagree": 0}, "mean_difference": -0.24, "mean_absolute_difference_as_percent_of_the_mean_size": 8.1, "mean_absolute_difference_in_changes_between_members_as_percent_of_their_mean_size": 18.6}, "r²SCAN against HSE06": {"on_each_member's_sign": {"agree": 2, "disagree": 0}, "on_each_pair's_order": {"agree": 1, "disagree": 0}, "mean_difference": 0.105, "mean_absolute_difference_as_percent_of_the_mean_size": 3.9, "mean_absolute_difference_in_changes_between_members_as_percent_of_their_mean_size": 9.3}, "PBEsol against HSE06": {"on_each_member's_sign": {"agree": 2, "disagree": 0}, "on_each_pair's_order": {"agree": 1, "disagree": 0}, "mean_difference": 0.46, "mean_absolute_difference_as_percent_of_the_mean_size": 15.6, "mean_absolute_difference_in_changes_between_members_as_percent_of_their_mean_size": 29.1}}}, {"quantity": "the shift of the electron barrier at the nearer interface, in eV", "methods_and_checks": ["Plane-wave PAW DFT, with waves that fade out about a cutoff of 510 eV and end at 561, a shifted 2×2×1 k-mesh and 0.2 eV of Gaussian smearing, extrapolated to none. The meta-GGA r²SCAN relaxed all the atoms, and so did the screened hybrid HSE06 for a defect that was put over 3.5 Å into the oxide. The other values, with the meta-GGA LAK's and the GGA PBEsol's, are single points on r²SCAN's structures. Each functional's last run had a search for lower electronic states, and a free spin unless a note says otherwise. A hybrid gives the oxide the widest gap of these, and is the least suited to the metal. Against 10 measured barriers for electrons, in stacks with stoichiometric interfaces, HSE06 was 1.34 eV off on average (42% of their size), mostly too low. That failed our check, as it did no better between like cases than predicting no change. Against 8 measured barriers for electrons, in stacks with oxidised interfaces, HSE06 was 0.80 eV off on average (25% of their size), mostly too low. That failed our check, as it did no better between like cases than predicting no change. A defect's shift of the barrier had the measured sign in 9 of 9 cases in HSE06, as a median over sites, though 7 of those medians were under 0.1 eV. No formation energy or size of a shift was checked. The cell is neutral, so any charge on the defect comes from the electrodes, whose Fermi level sets it. Every value is for this cell's 8.6 × 10¹³ defects per cm², with no correction to a lone defect. Inside the oxide that density favours smaller charges, lowers a positive defect's levels and raises a negative one's. No value has vibrations or temperature. The site lies in the electrode's outer plane at interface 1, where Ti130 had five N and one O."], "members": [{"member": "Al", "HSE06": 0.08, "LAK": 0.08, "r²SCAN": 0.08, "PBEsol": 0.08}, {"member": "a vacancy", "HSE06": 0.01, "LAK": 0.0, "r²SCAN": 0.01, "PBEsol": 0.02}], "agreement": {"margin": 0.02, "all methods": {"on_each_member's_sign": {"agree": 1, "disagree": 0, "too_close_to_tell": 1}, "on_each_pair's_order": {"agree": 1, "disagree": 0}}, "LAK against HSE06": {"on_each_member's_sign": {"agree": 1, "disagree": 0, "too_close_to_tell": 1}, "on_each_pair's_order": {"agree": 1, "disagree": 0}, "mean_difference": -0.005, "mean_absolute_difference_as_percent_of_the_mean_size": 11.1, "mean_absolute_difference_in_changes_between_members_as_percent_of_their_mean_size": 14.3}, "r²SCAN against HSE06": {"on_each_member's_sign": {"agree": 1, "disagree": 0, "too_close_to_tell": 1}, "on_each_pair's_order": {"agree": 1, "disagree": 0}, "mean_difference": 0.0, "mean_absolute_difference_as_percent_of_the_mean_size": 0.0, "mean_absolute_difference_in_changes_between_members_as_percent_of_their_mean_size": 0.0}, "PBEsol against HSE06": {"on_each_member's_sign": {"agree": 1, "disagree": 0, "too_close_to_tell": 1}, "on_each_pair's_order": {"agree": 1, "disagree": 0}, "mean_difference": 0.005, "mean_absolute_difference_as_percent_of_the_mean_size": 11.1, "mean_absolute_difference_in_changes_between_members_as_percent_of_their_mean_size": 14.3}}}]}